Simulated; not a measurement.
{"material": "amorphous SiO₂/largely crystalline HfO₂ with an oxide layer of 75% Ce and 25% Sc", "family": "dipole layers between amorphous silica and largely crystalline hafnia", "design": {"dopant": "Ce", "codopant": "Sc", "share": 25}, "added_cations_1e14_per_cm2": {"Ce": 5.44, "Sc": 1.81}, "method": "Learned potentials made this structure. NEP89 quenched the two films, and PET-MAD relaxed them, and then, with every mass set to 25 u, melted the middle of the stack at 5000 K, held it at 3200 K for 4.5 ps, cooled it to 1400 K in 9 ps and then to 100 K, and relaxed it. r²SCAN at 500 eV (PAW, Γ point, dipole correction) then relaxed it for up to 12 steps, towards 0.12 eV/Å. Atoms tagged 0 stayed where the potentials put them, and those tagged 2 moved as one body. The undoped stacks' and crystalline oxides' values were calculated beforehand in the DFT code, with the same PAW files. A threshold shift is the vacuum step of a blank, which is the same stack with a layer of HfO₂, less this stack's.", "check_against_measurements": "This method missed its check: for six elements, differences between mean shifts were 0.32 V off, where 0.25 was allowed and predicting no change gives 0.44. That supports a large change's direction, and not its size. The other quantities are unchecked. No measured shift was compared for Ce. Measured with Sc alone, in other stacks: −0.05 V for a whole film of its oxide, with fixed charge taken out (Adachi et al., ECS Transactions 11(4), 157, 2007).", "limits": "There is no silicon channel, gate metal or fixed charge, and the layer was put at the interface by hand. The potentials have no explicit long-range electrostatics. PET-MAD's energies favour large dipoles more than r²SCAN's do, so it probably exaggerates differences between layers. The slab's free faces can set its gap. The melt's height is fixed by an assumed volume for each oxide, which the added thickness mostly repeats.", "note": "This is one small glass. Its step scatters from glass to glass by 0.6 to 1.2 V, depending on the layer, so only the mean of many is a prediction. A state's shares are as the DFT code divides it among the atoms, and another division would give other shares.", "zero_of_the_shifts": "The blank only adds HfO₂ to HfO₂, which should shift nothing, yet its vacuum step lies 0.26 ± 0.05 V from that of the stack with no layer, for an unknown cause. So the zero of these shifts is unsure by about that much, and those from the blank were mostly more negative than the measured ones.", "threshold_shift_of_all_cells_V": {"mean": -0.376, "standard_error": 0.057, "cells": 125, "mean_from_the_stack_with_no_layer": -0.111}, "r2SCAN": {"vacuum_step_hafnia_less_silica_eV": -1.576, "slab_gap_eV": 1.845, "highest_filled_state_shares": {"Si": 0.0, "O": 0.92, "Hf": 0.02, "Ce": 0.06, "Sc": 0.01}, "lowest_empty_state_shares": {"Si": 0.0, "O": 0.03, "Hf": 0.0, "Ce": 0.96, "Sc": 0.0}, "threshold_shift_V": -0.826, "largest_force_left_eV_per_angstrom": 0.756, "dopants": {"Ce": {"effective_coordination_number": 5.03, "oxygen_bond_angstrom": 2.22, "share_of_its_oxygens_on_Si": 0.27, "share_of_its_oxygens_on_Hf": 0.65}, "Sc": {"effective_coordination_number": 5.58, "oxygen_bond_angstrom": 2.08, "share_of_its_oxygens_on_Si": 0.0, "share_of_its_oxygens_on_Hf": 0.9}}, "Si_O_Si_bridges": 44, "oxygens_on_one_Si": 8, "O_O_bonds": 0}, "structure_from_the_learned_potentials": {"cell_angstrom": [10.5, 10.5, 29.0], "elements": "Si O O O O O Si Si Si O O Si O O O O Si O Si O O Si Si O O O Si O O Si O O Si Si O Si O Si O O Si Si Si O O O O O Si O O O O O O O O O Si O O O Si O Si O Si O O O Si O Hf Hf Hf O O O O O O O O O O O O Hf Hf Hf O O Hf Hf Hf O Hf Hf O Hf Hf O O O O O Hf O O O Hf Hf O Hf O O O Hf O Hf O O O O O O O O Hf O O O O O O Hf Hf Hf O Hf O O O O Ce O O O O O O O Sc O Ce Ce O Sc O O Ce O O O Ce Ce O", "tags": "11100010111010010101100000010100011110001100100101010010101101101001010122221122211221111112112221212121112211112111221221111222221221212221112211111111111111111111111", "positions_angstrom": [[9.663, 4.784, 12.907], [8.886, 5.173, 9.756], [4.747, 10.011, 10.131], [1.648, 9.165, 5.513], [3.771, 7.743, 5.135], [7.476, 1.032, 5.776], [3.662, 2.865, 12.432], [8.667, 5.42, 8.189], [7.57, 5.2, 10.699], [1.642, 2.159, 10.933], [6.511, 4.013, 10.412], [5.131, 8.196, 5.922], [0.357, 0.7, 12.665], [7.151, 5.95, 8.069], [3.136, 3.356, 7.078], [6.918, 6.667, 10.73], [9.757, 3.975, 6.167], [8.148, 4.845, 12.179], [4.71, 3.02, 7.05], [4.571, 2.402, 11.176], [1.713, 4.224, 9.385], [0.182, 9.459, 6.129], [2.316, 7.725, 5.831], [6.136, 0.165, 7.798], [9.752, 8.157, 5.792], [8.655, 4.036, 7.355], [6.038, 0.501, 6.238], [1.208, 2.319, 18.259], [9.465, 2.635, 5.362], [1.509, 3.755, 10.957], [4.958, 1.707, 6.112], [1.26, 6.576, 5.412], [10.224, 6.617, 5.977], [3.487, 9.174, 10.724], [4.625, 3.565, 13.545], [5.72, 2.628, 10.072], [9.078, 8.649, 14.075], [5.891, 5.716, 7.08], [1.317, 1.88, 8.38], [0.708, 3.971, 6.884], [6.18, 10.37, 9.411], [2.273, 8.682, 13.501], [0.189, 0.71, 8.539], [9.818, 6.382, 7.548], [10.02, 6.296, 13.253], [0.458, 9.828, 7.705], [9.933, 0.17, 5.413], [6.647, 1.3, 10.069], [9.016, 1.282, 6.129], [2.518, 5.847, 16.327], [6.062, 6.858, 5.906], [10.364, 0.454, 10.078], [9.345, 1.273, 7.75], [4.539, 5.926, 7.972], [3.488, 7.808, 9.785], [2.402, 7.455, 7.441], [2.171, 10.116, 10.724], [9.585, 5.311, 5.239], [1.018, 0.684, 11.213], [0.173, 4.204, 11.768], [4.741, 8.423, 7.493], [3.505, 8.729, 12.336], [9.86, 7.883, 12.914], [5.104, 2.772, 8.595], [7.458, 8.19, 11.095], [5.697, 9.625, 5.416], [1.774, 3.389, 7.949], [9.033, 8.058, 11.5], [5.662, 4.224, 6.48], [2.007, 9.938, 14.449], [3.788, 7.325, 8.248], [7.222, 9.18, 9.809], [4.542, 4.644, 23.425], [8.042, 9.896, 23.443], [6.292, 1.979, 22.328], [8.042, 0.864, 22.051], [6.019, 9.794, 19.489], [2.672, 1.798, 16.347], [6.294, 8.602, 23.812], [4.543, 3.39, 21.84], [8.046, 8.645, 21.858], [8.454, 10.264, 18.512], [7.297, 5.356, 15.728], [6.29, 5.791, 23.858], [6.289, 0.545, 23.864], [1.837, 3.868, 14.798], [6.45, 2.245, 20.189], [2.702, 7.827, 16.812], [4.538, 8.452, 19.736], [2.13, 3.835, 16.885], [4.594, 1.79, 18.287], [4.542, 0.863, 22.043], [9.908, 6.384, 18.369], [0.943, 3.669, 19.736], [4.542, 9.898, 23.44], [1.042, 0.864, 22.044], [1.042, 4.645, 23.431], [3.354, 5.187, 14.625], [4.544, 8.643, 21.857], [2.695, 0.813, 18.398], [8.04, 4.643, 23.429], [9.251, 3.974, 14.224], [2.792, 0.548, 23.861], [7.994, 7.476, 18.213], [2.995, 4.241, 18.807], [4.365, 7.423, 17.903], [2.794, 7.233, 22.337], [9.788, 3.352, 23.804], [3.072, 9.904, 19.832], [0.632, 4.788, 17.953], [4.538, 3.283, 19.667], [1.276, 8.743, 19.808], [9.795, 8.604, 23.814], [8.095, 3.676, 19.649], [9.778, 2.318, 20.049], [9.893, 7.731, 20.065], [8.043, 6.119, 22.045], [9.791, 1.982, 22.332], [10.225, 2.569, 16.29], [9.794, 7.235, 22.338], [2.794, 5.792, 23.858], [2.794, 7.407, 20.295], [2.783, 2.176, 20.261], [10.078, 0.017, 16.254], [3.078, 9.74, 17.164], [2.793, 3.352, 23.796], [1.037, 3.391, 21.846], [9.793, 0.547, 23.865], [2.792, 1.981, 22.327], [8.041, 3.392, 21.843], [2.902, 1.739, 13.265], [9.792, 5.792, 23.858], [1.044, 6.116, 22.044], [8.414, 4.911, 17.898], [1.042, 8.642, 21.857], [9.909, 1.147, 17.907], [1.042, 9.898, 23.439], [6.293, 7.234, 22.337], [6.291, 3.35, 23.797], [8.561, 3.644, 16.229], [6.115, 4.567, 19.129], [6.316, 0.514, 16.613], [4.543, 6.117, 22.04], [2.792, 8.604, 23.811], [1.134, 1.39, 14.593], [5.125, 6.152, 13.973], [6.967, 2.827, 15.252], [8.129, 2.404, 17.957], [1.234, 7.61, 18.137], [6.573, 8.677, 12.33], [4.265, 4.107, 16.06], [6.223, 7.343, 20.213], [6.621, 0.896, 18.52], [6.538, 8.006, 15.909], [6.554, 4.55, 13.991], [4.932, 1.63, 15.663], [2.773, 4.188, 11.915], [7.803, 8.737, 19.765], [0.773, 10.436, 18.864], [5.041, 10.482, 14.29], [8.667, 8.83, 16.215], [0.936, 8.269, 12.699], [2.935, 7.604, 14.586], [9.756, 4.904, 20.045], [6.336, 6.207, 17.604], [5.47, 8.512, 14.122], [9.826, 7.184, 16.491]]}, "structure_after_r2SCAN": {"cell_angstrom": [10.5, 10.5, 29.0], "elements": "Si O O O O O Si Si Si O O Si O O O O Si O Si O O Si Si O O O Si O O Si O O Si Si O Si O Si O O Si Si Si O O O O O Si O O O O O O O O O Si O O O Si O Si O Si O O O Si O Hf Hf Hf O O O O O O O O O O O O Hf Hf Hf O O Hf Hf Hf O Hf Hf O Hf Hf O O O O O Hf O O O Hf Hf O Hf O O O Hf O Hf O O O O O O O O Hf O O O O O O Hf Hf Hf O Hf O O O O Ce O O O O O O O Sc O Ce Ce O Sc O O Ce O O O Ce Ce O", "tags": "11100010111010010101100000010100011110001100100101010010101101101001010122221122211221111112112221212121112211112111221221111222221221212221112211111111111111111111111", "positions_angstrom": [[9.851, 4.737, 12.827], [8.978, 5.184, 9.748], [4.99, 9.926, 10.119], [1.648, 9.165, 5.513], [3.771, 7.743, 5.135], [7.476, 1.032, 5.776], [3.967, 3.213, 12.313], [8.667, 5.42, 8.189], [7.727, 5.201, 10.776], [1.869, 2.149, 10.9], [6.654, 4.078, 10.314], [5.131, 8.196, 5.922], [0.831, 0.675, 12.728], [7.151, 5.95, 8.069], [3.136, 3.356, 7.078], [7.256, 6.749, 10.862], [9.757, 3.975, 6.167], [8.273, 4.704, 12.249], [4.71, 3.02, 7.05], [4.769, 2.47, 11.131], [1.75, 4.248, 9.337], [0.182, 9.459, 6.129], [2.316, 7.725, 5.831], [6.136, 0.165, 7.798], [9.752, 8.157, 5.792], [8.655, 4.036, 7.355], [6.038, 0.501, 6.238], [2.274, 2.374, 18.207], [9.465, 2.635, 5.362], [1.626, 3.729, 10.881], [4.958, 1.707, 6.112], [1.26, 6.576, 5.412], [10.224, 6.617, 5.977], [3.698, 9.14, 10.692], [4.99, 4.267, 13.01], [5.881, 2.672, 9.995], [9.279, 8.51, 14.043], [5.891, 5.716, 7.08], [1.317, 1.88, 8.38], [0.708, 3.971, 6.884], [6.367, 10.374, 9.378], [2.743, 8.646, 13.494], [0.189, 0.71, 8.539], [9.818, 6.382, 7.548], [10.225, 6.278, 13.024], [0.458, 9.828, 7.705], [9.933, 0.17, 5.413], [6.807, 1.335, 9.995], [9.016, 1.282, 6.129], [4.092, 5.914, 16.425], [6.062, 6.858, 5.906], [10.53, 0.46, 10.121], [9.345, 1.273, 7.75], [4.539, 5.926, 7.972], [3.556, 7.784, 9.78], [2.402, 7.455, 7.441], [2.4, 10.106, 10.679], [9.585, 5.311, 5.239], [1.268, 0.672, 11.192], [0.261, 4.099, 11.659], [4.741, 8.423, 7.493], [3.803, 8.639, 12.246], [10.191, 7.889, 12.843], [5.104, 2.772, 8.595], [7.852, 8.301, 10.98], [5.697, 9.625, 5.416], [1.774, 3.389, 7.949], [9.447, 8.192, 11.399], [5.662, 4.224, 6.48], [2.732, 9.948, 14.421], [3.788, 7.325, 8.248], [7.501, 9.215, 9.659], [5.749, 4.562, 23.438], [9.249, 9.815, 23.456], [7.499, 1.898, 22.341], [9.249, 0.783, 22.064], [7.277, 9.765, 19.696], [3.735, 1.779, 16.405], [7.5, 8.521, 23.825], [5.75, 3.31, 21.853], [9.253, 8.564, 21.871], [9.657, 10.188, 18.578], [8.015, 5.096, 15.982], [7.497, 5.71, 23.87], [7.496, 0.464, 23.877], [2.598, 4.213, 15.036], [7.643, 2.132, 20.223], [3.911, 7.903, 16.764], [5.727, 8.458, 19.784], [3.429, 3.853, 16.861], [5.822, 1.619, 18.286], [5.749, 0.782, 22.056], [11.098, 6.324, 18.299], [2.078, 3.643, 19.745], [5.748, 9.817, 23.453], [2.248, 0.784, 22.057], [2.249, 4.564, 23.443], [3.987, 5.51, 14.474], [5.751, 8.562, 21.869], [3.758, 0.854, 18.44], [9.247, 4.562, 23.441], [9.749, 3.953, 14.214], [3.999, 0.467, 23.874], [9.202, 7.429, 18.275], [4.399, 4.122, 18.695], [5.549, 7.567, 17.966], [4.0, 7.152, 22.35], [10.995, 3.27, 23.816], [4.237, 9.862, 19.777], [2.001, 4.889, 18.048], [5.791, 3.148, 19.694], [2.468, 8.685, 19.809], [11.002, 8.523, 23.826], [9.265, 3.622, 19.682], [10.966, 2.249, 20.051], [11.132, 7.639, 20.046], [9.25, 6.038, 22.058], [10.998, 1.901, 22.345], [11.076, 2.436, 16.215], [11.0, 7.154, 22.351], [4.001, 5.711, 23.871], [3.979, 7.366, 20.304], [3.953, 2.119, 20.236], [11.143, -0.073, 16.303], [4.348, 9.866, 17.092], [4.0, 3.271, 23.809], [2.244, 3.31, 21.859], [11.0, 0.466, 23.878], [3.999, 1.9, 22.339], [9.248, 3.311, 21.856], [3.422, 2.097, 13.329], [10.999, 5.711, 23.871], [2.25, 6.035, 22.057], [9.631, 4.823, 17.884], [2.249, 8.561, 21.869], [11.01, 1.137, 17.958], [2.249, 9.817, 23.452], [7.5, 7.153, 22.349], [7.498, 3.269, 23.81], [9.392, 3.521, 16.252], [7.339, 4.473, 19.243], [7.582, 0.03, 16.696], [5.75, 6.036, 22.052], [3.999, 8.523, 23.823], [1.854, 1.363, 14.6], [5.997, 6.274, 14.356], [7.766, 2.516, 15.512], [9.203, 2.308, 18.034], [2.46, 7.698, 18.042], [7.065, 8.951, 12.201], [5.202, 3.832, 15.609], [7.405, 7.263, 20.201], [7.81, 0.768, 18.569], [7.69, 7.784, 16.167], [6.887, 4.172, 14.387], [5.853, 0.937, 15.912], [2.861, 4.302, 11.762], [9.019, 8.657, 19.83], [1.937, 10.421, 18.863], [5.77, 9.909, 14.543], [9.666, 8.814, 16.377], [1.26, 8.29, 12.908], [3.322, 7.516, 14.552], [10.922, 4.821, 20.051], [7.436, 6.226, 17.752], [6.898, 8.266, 14.172], [10.941, 7.179, 16.469]]}, "run_times": ["melt and quench of 2 cells with the learned potential PET-MAD, 64 runs (167 atoms): 2,553 to 7,236 s each on 4 vCPUs (AMD EPYC, Intel Xeon).", "r²SCAN relaxation, 128 runs (167 atoms): 514 to 8,829 s each on 16 vCPUs (AMD EPYC, Intel Xeon).", "HSE06 single point, 4 runs (167 atoms): 463 to 1,348 s each on 16 vCPUs (AMD EPYC, Intel Xeon)."]}